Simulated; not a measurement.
{"formula": "Li3ScTi2S6", "space_group": "P-1", "property": "relaxed structure and formation energy", "method": {"name": "r²SCAN", "program": "dft", "known_error": "On compounds other than oxides and halides in our tests, it missed measured formation enthalpies by 0.06 eV per atom and volumes by 1.6% on average. Its competing phases and elements may have used any of our builds. Put on one zero, their energies agreed within 0.13 meV per atom in nine of ten, but about one magnetic run in fifty ended in another state."}, "notes": ["A learned potential took the relaxation's first steps, and DFT finished it. No distortion of lower symmetry was looked for, except any that an order of spins or orbitals brings, so the crystal may be unstable against one.", "The hull is built from a list of measured and predicted phases of these elements, in the same method. Most of those were relaxed by a learned potential and then loosely by DFT, which in a few left the potential's cell as it was.", "In our tests the cohesive energies of 22 transition metals missed by 0.4 eV per atom on average, and a compound carries its elements' errors in proportion.", "A label such as Li1 counts that element's sites, in the structure's order.", "The formation energy is relative to bcc Li, hcp Sc (ferromagnetic in r²SCAN, unlike the real metal; the moments lower that metal by about 40 meV per Sc atom), ω-Ti (lower in r²SCAN than its usual form) and orthorhombic S₈.", "Our list of phases has no other structure of this formula, so none was compared.", "Its gap is called direct or indirect in the zone of the magnetic cell, which is twice as large as the crystal's primitive cell and folds its bands.", "r²SCAN can choose the wrong magnetic order, or give one to a crystal that really has none."], "caution": "Some of these results are doubtful; see the notes after them.", "values": {"formation_energy_eV_per_atom": -1.742, "energy_above_hull_meV_per_atom": 21, "cohesive_energy_eV_per_atom": 4.73, "band_gap_eV": 0.16, "gap_is_direct": false, "least_direct_gap_eV": 0.25, "density_g_per_cm3": 2.91, "volume_Å3_per_atom": 16.81, "magnetic_order": "antiferromagnetic", "kind_of_order_is_decided_in_this_method": false, "net_moment_μB_per_formula_unit": 0.0, "dimensions_of_bonding": 3, "is_polar": false, "nearest_neighbours_Å": {"Ti–S": 2.44, "Sc–S": 2.52, "Li–S": 2.55}, "neighbours": {"Li1, Li2 and Li3": "6 S at 2.55 to 2.65 Å [LiS₆ octahedron, angles 84 to 97°]", "Sc": "6 S (3 at 2.52, 2 at 2.58 and 1 at 2.60 Å) [ScS₆ octahedron]", "Ti1 and Ti2": "6 S at 2.44 to 2.55 Å [TiS₆ octahedron, angles 84 to 94°]", "S1, S2, S3, S4, S5 and S6": "1 Sc at 2.52 to 2.60 Å, 2 Ti at 2.44 to 2.55 Å and 3 Li at 2.55 to 2.65 Å"}, "shortest_distances_of_other_pairs_Å": {"Ti–Ti": 3.44, "Li–Li": 3.48, "Sc–Ti": 3.54, "Li–Sc": 3.61, "Li–Ti": 3.61}, "lowest_mixture_of_other_formulas": [{"formula": "LiTiS2", "space_group": "P-3m1", "share_of_atoms": 0.667, "formation_energy_eV_per_atom": -1.633, "structure_is_from": "the Materials Project"}, {"formula": "LiScS2", "space_group": "R-3m", "share_of_atoms": 0.333, "formation_energy_eV_per_atom": -2.023, "structure_is_from": "the Materials Project"}], "energy_above_that_mixture_meV_per_atom": 21}, "structure": {"cell": {"a": 6.205, "b": 7.346, "c": 9.584, "alpha": 76.85, "beta": 77.69, "gamma": 73.85}, "sites": [["Li", "2i", 0.2395, 0.4172, 0.0852], ["Li", "2i", 0.2428, 0.7501, 0.7503], ["Li", "2i", 0.2494, 0.0868, 0.4161], ["Sc", "2i", 0.238, 0.2485, 0.7496], ["Ti", "2i", 0.2621, 0.5909, 0.412], ["Ti", "2i", 0.262, 0.913, 0.09], ["S", "2i", 0.0003, 0.4249, 0.3435], ["S", "2i", 0.0007, 0.7657, 0.0014], ["S", "2i", 0.0126, 0.9121, 0.3309], ["S", "2i", 0.4949, 0.5909, 0.1701], ["S", "2i", 0.4991, 0.2605, 0.5004], ["S", "2i", 0.499, 0.9203, 0.8404]], "relaxed_in": "r²SCAN", "before_relaxation": {"source": "a calculated one from the Alexandria database", "space_group": "C2/m", "cell": {"a": 6.164, "b": 10.683, "c": 6.448, "beta": 108.64}, "sites": [["Li", "2a", 0, 0, 0], ["Li", "4g", 0, 0.3351, 0], ["Sc", "2d", 0, 0.5, 0.5], ["Ti", "4h", 0, 0.1672, 0.5], ["S", "4i", 0.2376, 0, 0.7385], ["S", "8j", 0.2495, 0.171, 0.2616]]}}, "notes_on_the_results": {"notes": ["The crystal's relaxation began in space group C2/m with 12 atoms in the primitive cell, and didn't keep that symmetry.", "Through its 6 S, each Li shares edges with 6 Li, 2 Sc and 4 Ti, and corners with 2 Sc and 4 Ti. Through its 6 S, Sc shares edges with 6 Li and 6 Ti, and corners with 6 Li. Through its 6 S, each Ti shares edges with 6 Li, 3 Sc and 3 Ti, and corners with 6 Li.", "The magnetic order is undecided, since the lowest states are too close to rank with confidence.", "The pattern of the opposed spins is in doubt, since the order that was lowest in rougher runs seems to lack a change of structure by which the ground state gained.", "Against the structure on which the magnetic orders were first compared, the lowest one's relaxation shifts atoms by up to 0.14 Å.", "Calculated moments can open a gap as narrow as this crystal's in one that is really a metal, as r²SCAN's do in TaSe₂, though a real gap may also be wider."]}, "run_times": {"relaxation_and_ground_state": ["The learned potential PET-MAD, first guess at the structure, which DFT may not use (12 atoms): 10 s on 4 vCPUs (AMD EPYC).", "r²SCAN single point, 2 runs (12 atoms): 8 s (45 k-points, spin-polarised) and 16 s (180 k-points, light settings) on 4 vCPUs.", "r²SCAN single point, 25 runs (spin-polarised): from 5 s (12 atoms, 192 k-points, light settings) to 1.9 min (48 atoms, 128 k-points) on 16 vCPUs, summing to 16 min.", "r²SCAN relaxation, 5 runs (spin-polarised): from 24 s (12 atoms, 192 k-points, 7 steps) to 4.5 min (48 atoms, 126 k-points, 5 steps) on 16 vCPUs, summing to 9.6 min.", "r²SCAN single point with band energies, 2 runs (48 atoms, 128 k-points, spin-polarised): 1.8 min (bands at 22 k-points) and 2.1 min (bands at 112 k-points) on 16 vCPUs.", "Together these used 7.8 vCPU-hours."]}}